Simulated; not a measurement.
{"formula": "CuZn", "space_group": "Pm-3m", "property": "relaxed structure and ground state", "method": {"name": "HSEsol", "program": "dft", "in_general": "The crystal is relaxed with density functional theory in a plane-wave PAW code, using HSEsol, a hybrid of PBEsol with a quarter of exact exchange at short range, with spin. DFT starts from a learned potential's guess (PET-MAD or PET-OMat) where that lies near the starting structure, and from the starting structure too where the guess goes far. A few collinear magnetic orders are tried wherever a moment survives, and the relaxation keeps the starting symmetry unless such an order lowers it. All this is at 0 K, for perfectly ordered crystals, without zero-point energy, spin–orbit coupling, a Hubbard U or long-range dispersion forces. Here r²SCAN relaxes each crystal first and searches its magnetic orders. HSEsol then relaxes it again on a coarser k-mesh, and its energy is corrected to the usual mesh by the change that r²SCAN shows between the two. In HSE06, where we tested it, that leaves an error of about 2 meV per atom in an insulator, and up to 20 in a metal. Where both functionals give a crystal no moments and a gap of over 0.15 eV, and r²SCAN shows that the coarser mesh displaces its structure, that is corrected in the same way.", "caveats": ["HSEsol keeps HSE06's screening length, which HSE06's authors chose partly by its agreement with 13 solids' measured band gaps."]}, "notes": ["HSEsol began from r²SCAN's result, and ran on a coarser k-mesh. Its energy is corrected to the usual mesh by the change that r²SCAN shows between the two, which in a metal leaves it uncertain by 5 to 20 meV per atom."], "values": {"volume_Å3_per_atom": 12.46, "density_g_per_cm3": 8.59, "formation_energy_eV_per_atom": -0.131, "band_gap_eV": 0.0, "magnetic_order": "none"}, "structure": {"cell": {"a": 2.921}, "sites": [["Cu", "1a", 0, 0, 0], ["Zn", "1b", 0.5, 0.5, 0.5]], "relaxed_in": "HSEsol", "starting_structure": "a measured one from the Crystallography Open Database", "before_relaxation": {"space_group": "Pm-3m", "cell": {"a": 2.945}, "sites": [["Cu", "1a", 0, 0, 0], ["Zn", "1b", 0.5, 0.5, 0.5]]}}, "measured": ["Measured at an unlisted temperature: a = 2.945 Å (Wyckoff, Crystal Structures, volume 1, 1963; COD 9008814). The relaxed volume is 2.4% smaller."], "notes_on_the_results": {"notes": ["Relaxed CuZn: space group Pm-3m, 2 atoms in the primitive cell, 12.46 Å³ per atom, 8.59 g/cm³", "Neighbours: Cu has 8 Zn at 2.53 Å and 6 Cu at 2.92 Å. Zn has 8 Cu at 2.53 Å and 6 Zn at 2.92 Å.", "Formation energy: −0.131 eV per atom, from fcc Cu (space group Fm-3m) and hcp Zn (space group P6_3/mmc).", "Magnetism: no moments. No lower state with moments came from a search in r²SCAN.", "r²SCAN had relaxed the crystal to 12.43 Å³ per atom.", "Band gap (HSEsol): none, so it is a metal."]}, "run_times": {"this_calculation": ["r²SCAN single point, 6 runs (2 atoms): from 1 s (2,000 k-points, light settings) to 8 s (2,000 k-points, spin-polarised, light settings) on 4 vCPUs, summing to 28 s.", "r²SCAN relaxation, 2 runs (2 atoms, 4 steps): 6 s (3,456 k-points) and 10 s (8,788 k-points) on 4 vCPUs (AMD EPYC).", "HSEsol relaxation (2 atoms, 2,048 k-points, 4 steps): 2.5 min on 16 vCPUs (Intel Xeon).", "Together these used 43 vCPU-minutes."]}}